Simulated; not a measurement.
{"formula": "AmO2F2", "space_group": "R-3m", "property": "effective masses", "method": {"name": "r²SCAN+rVV10 without spin–orbit coupling or phonons, as the bare bands' conductivity masses, averaged over each edge's carriers at 300 K", "program": "The DFT code and BoltzTraP2 26.3.1"}, "notes": ["A carrier's mass is the harmonic mean over directions.", "The distance to the next band is the least at one k-point, among the states within 0.1 eV of the edge.", "The masses are averaged over magnetic domains.", "The moments are held in their order, which a real crystal may have lost at 300 K. Another order, even of nearly the same energy, can halve or double a heavy mass.", "Values are capped at 50 mₑ. A heavier mass is only rough, and the interpolation's noise can make it far too light.", "In reality an actinide's 5f bands are much changed by spin–orbit coupling and by correlation, which are left out, so the figures for any edge that is made of them are only a rough guide.", "The remaining notes are on the crystal's structure and ground state.", "Nearly all the compounds of Am from which the hull is built are copies of like elements' compounds, so a missing competing phase is likelier than usual.", "A partly filled 5f shell has several states in r²SCAN, and a calculation can end in one that is up to 0.1 eV per atom above the lowest, with another gap and another ranking of the magnetic orders. In our tests against measurement, r²SCAN bound trivalent americium too weakly, by about 0.8 eV for each Am atom, and tetravalent by 0.4. So it can make americium divalent where it really isn't.", "r²SCAN puts the filled 5f levels of americium too high and the empty ones too low, so the real gap may be much wider than r²SCAN's, as it was by 1.5 to 2 eV in our tests of three dioxides.", "With spin–orbit coupling a gap in r²SCAN+rVV10 is usually too narrow, so it needn't be nearer the real one than the gap without.", "r²SCAN+rVV10 can choose the wrong magnetic order, or give one to a crystal that really has none."], "caution": "Some of these results are doubtful; see the notes after them.", "structure": {"cell": {"a": 4.14, "c": 14.985}, "sites": [["Am", "3a", 0, 0, 0], ["O", "6c", 0, 0, 0.1143], ["F", "6c", 0, 0, 0.3345]], "relaxed_in": "r²SCAN+rVV10", "starting_structure": "a guess, made by putting other elements into another crystal's structure, with its cell estimated from like compounds, by learned potentials and a fit to DFT's volumes"}, "values": {"electron_mass_mₑ": 11, "electron_masses_by_direction_mₑ": {"in the ab plane": 7.5, "along c": "over 50"}, "electron_density_of_states_mass_mₑ": 16, "effective_density_of_conduction_states_at_300_K_per_cm3": 1.6e+21, "distance_to_the_next_conduction_band_of_its_spin_eV": 0.7, "hole_mass_mₑ": 17, "hole_masses_by_direction_mₑ": {"in the ab plane": 11, "along c": "over 50"}, "hole_density_of_states_mass_mₑ": 23, "effective_density_of_valence_states_at_300_K_per_cm3": 2.7e+21, "distance_to_the_next_valence_band_of_its_spin_eV": 0.03}, "ground_state": {"method": "r²SCAN+rVV10", "program": "dft", "energy_above_hull_meV_per_atom": 90, "magnetic_order": "antiferromagnetic"}, "notes_on_the_results": {"notes": ["Electrons: 7.47 mₑ in the ab plane and 14000 along c, with a harmonic mean of 11.2. Their density-of-states mass, with all bands and valleys, is 15.8 mₑ. At the edge's own wavevector, the next band of its spin lies 0.79 eV higher. Among the states within 0.1 eV of the edge, that vertical distance falls to about 0.70 eV.", "Holes: 11.4 mₑ in the ab plane and 14000 along c, with a harmonic mean of 17.2. Their density-of-states mass, with all bands and valleys, is 22.6 mₑ. At the edge's own wavevector, the next band of its spin lies 0.14 eV lower. Among the states within 0.1 eV of the edge, that vertical distance falls to about 0.03 eV.", "HSE06 puts a band edge in another valley, so the masses may differ from these.", "The gap of these bands, 1.95 eV, is well under HSE06's, 4.36, so their edges may be other states than the real ones, or have other shapes.", "The magnetic cell is twice as large as the crystal's primitive cell. That folds the bands, so the next band can be the same one, brought from another wavevector.", "The remaining notes are on the crystal's structure and ground state.", "The ground state's moments on americium are the spins alone, without the orbital moments that spin–orbit coupling brings. The real moments on americium, and their order, may be quite different, or they may vanish."], "on_the_method": {"known_error": "We have no test on magnets or on bands as narrow as its electrons' and holes', whose masses depend strongly on the functional, and whose real carriers often hop as small polarons."}}, "run_times": {"this_property": ["r²SCAN+rVV10 single point with band energies, 4 runs (10 atoms, 350 k-points, spin-polarised): from 29 s (bands at 295 k-points) to 60 s (bands at 104 k-points) on 16 vCPUs, summing to 2.8 min.", "BoltzTraP2, band interpolation and Boltzmann transport (10 atoms, 8 bands, 359 irreducible k-points): 4 s on 4 vCPUs (AMD EPYC).", "Together these used 45 vCPU-minutes."]}}